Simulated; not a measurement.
{"formula": "AgPSe3F6", "space_group": "C2/m", "property": "large polarons", "method": {"name": "r²SCAN+rVV10, by Fröhlich's model and Feynman's solution of it, from the band masses, the Born charges and the vibrations at Γ, with the response to a field in r²SCAN", "program": "dft", "known_error": "In our tests on six simple semiconductors and halides, the electrons' coupling lay within 20% of the value that follows from measurements in five (listed by Devreese, arXiv:cond-mat/0004497) and was half of it in CuCl (whose measured phonon we took from memory), and holes, edges of d or f bands and compounds of Pb, Bi or Po weren't tested."}, "notes": ["Spin–orbit coupling is left out. Where an edge is made of the levels of Se, other than s levels, it can change that carrier's mass severalfold, and the other values change with the mass.", "Masses are in electron masses, at the polar phonons' energy from each band edge, and α is the Fröhlich coupling. The model leaves out short-range forces, which can trap a carrier whatever its α.", "Here k is in the reciprocal vectors of the cell that is given.", "The remaining notes are on the crystal's structure and ground state.", "r²SCAN+rVV10 puts Cu's and Ag's filled d levels too high, so such a compound's gap is typically 1 to 2 eV too narrow, and can close."], "caution": "Some of these results are doubtful; see the notes after them.", "values": {"electron_frohlich_coupling": null, "electron_polaron_binding_meV": null, "electron_polaron_mass_m_e": null, "hole_frohlich_coupling": null, "hole_polaron_binding_meV": null, "hole_polaron_mass_m_e": null, "mean_longitudinal_polar_phonon_meV": null}, "structure": {"cell": {"a": 9.12, "b": 14.972, "c": 5.209, "beta": 92.09}, "sites": [["Ag", "2a", 0, 0, 0], ["Ag", "2d", 0, 0.5, 0.5], ["P", "4g", 0, 0.3265, 0], ["Se", "4i", 0.2245, 0, 0.6209], ["Se", "8j", 0.1118, 0.1215, 0.3958], ["F", "8j", 0.0899, 0.3288, 0.2727], ["F", "8j", 0.1073, 0.2513, 0.8945], ["F", "8j", 0.1088, 0.4046, 0.8962]], "relaxed_in": "r²SCAN+rVV10", "starting_structure": "a guess, made by putting other elements into another crystal's structure, and relaxing or resizing it with learned potentials"}, "ground_state": {"method": "r²SCAN+rVV10", "program": "dft", "energy_above_hull_meV_per_atom": 0, "magnetic_order": "none"}, "notes_on_the_results": {"notes": ["A polar vibration is so soft that the coupling depends on small errors in the forces. The lowest polar one lies at 29 cm⁻¹, and its kinetic energy is 91% Ag. Adding (2.5 meV)² to the square of each vibration's energy changes the coupling by more than our limit of 8%.", "ε∞ is 3.55 and ε₀ is 7.27, and 1/ε∞ − 1/ε₀, as a mean over directions, is 0.145. The longitudinal polar modes that screen most lie between 5 and 106 meV. One mean stands for them only roughly. Of all this, only ε∞ counts as a value.", "Electrons, at a point near k = (0.16, 0.92, −0.12): the conductivity mass is 1.5, and α uses ⟨√m⟩² = 1.5. Summed over the polar modes, α is 5.51, and with a mean phonon of 19 meV the length √(ħ/2mω) is 11.4 Å. The polaron is bound by 116 meV, and its mass is 8.2. The polaron's binding and mass are unsure, since so strongly coupled a carrier may well trap itself and hop, which a large polaron's model doesn't describe. Another valley at a point near k = (0.09, 0, −0.49), 0.14 eV further from the gap, is left out. None of these numbers for the electrons counts as a value, since they rest on that soft vibration.", "Holes, at the zone-boundary point k = (0, 1, 0): the conductivity mass is 2.2, and α uses ⟨√m⟩² = 2.4. Summed over the polar modes, α is 7.05, and with a mean phonon of 19 meV the length √(ħ/2mω) is 9.1 Å. The polaron is bound by 154 meV, and its mass is 99. With the band's anisotropy, the coupling is taken to add to the polaron's mass as α = 8.48 would in a round band. By direction and band, the masses run from about 1.3 to 5.2 or more, so one mass stands for them only roughly. The polaron's binding and mass are unsure, since so strongly coupled a carrier may well trap itself and hop, which a large polaron's model doesn't describe. Another valley at Γ, 0.06 eV further from the gap, is left out. None of these numbers for the holes counts as a value, since they rest on that soft vibration."]}, "run_times": {"this_property": ["r²SCAN+rVV10 finite-difference Γ-point phonons with their ground state (22 atoms, 45 k-points): 4.8 min on 16 vCPUs (Intel Xeon).", "r²SCAN DFPT permittivity and Born charges with their ground state (22 atoms, 45 k-points, further k-points of its own for the field's response): 61 s on 16 vCPUs (AMD EPYC).", "r²SCAN+rVV10 single point with band energies, 8 runs (22 atoms, 36 k-points): from 5 s (bands at 5 k-points) to 67 s (bands at 105 k-points) on 16 vCPUs, summing to 2.8 min.", "r²SCAN+rVV10 single point with band energies (22 atoms, 36 k-points, bands at 1 k-point): 31 s on 4 vCPUs (Intel Xeon).", "Together these used 2.3 vCPU-hours."]}}